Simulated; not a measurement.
{"formula": "Co(H2PO4)2·2H2O", "space_group": "P2_1/c", "property": "altermagnetism and spin splitting", "method": {"name": "r²SCAN+U+rVV10 (U = 2.3 eV on Co)", "program": "dft", "known_error": "Its classing of a given order agreed with a second analysis for all 137 antiferromagnets in our tests, and r²SCAN overstated the largest splitting by 40% in the one metal that we set against photoemission (Yang et al., arXiv:2405.12575)."}, "notes": ["These values belong to the calculated collinear order, which may well not be the real one, and another order would have others.", "A mean splitting is over a k-mesh with points where symmetry allows no splitting, which in our tests made it typically 5% too low, and can hide most of a small one.", "The remaining notes are on the crystal's structure and ground state.", "In our tests on oxides, the gap in r²SCAN with a U missed measured ones by 0.5 eV on average, and was about as often too wide as too narrow.", "r²SCAN+U+rVV10 can choose the wrong magnetic order, or give one to a crystal that really has none."], "caution": "Some of these results are doubtful; see the notes after them.", "structure": {"cell": {"a": 5.24, "b": 9.897, "c": 8.603, "beta": 124.45}, "sites": [["Co", "2a", 0, 0, 0], ["H", "4e", 0.1268, 0.2224, 0.5105], ["H", "4e", 0.4548, 0.6106, 0.0984], ["H", "4e", 0.4062, 0.5775, 0.3368], ["H", "4e", 0.4155, 0.0461, 0.7295], ["P", "4e", 0.0907, 0.7152, 0.8375], ["O", "4e", 0.0264, 0.1689, 0.8597], ["O", "4e", 0.1323, 0.6329, 0.3655], ["O", "4e", 0.1458, 0.1669, 0.616], ["O", "4e", 0.4049, 0.6406, 0.9735], ["O", "4e", 0.4709, 0.0379, 0.2075]], "relaxed_in": "r²SCAN+U+rVV10 (U = 2.3 eV on Co)", "starting_structure": "a measured one from the Crystallography Open Database"}, "values": {"is_altermagnet": true, "largest_spin_moment_within_a_sphere_μB": 2.66, "wave_type": "d", "mean_splitting_in_the_top_1_eV_of_filled_states_eV": 0.008, "mean_splitting_in_the_bottom_1_eV_of_empty_states_eV": 0.0, "largest_splitting_in_those_filled_states_eV": 0.041, "is_clearly_below_other_sorts_of_order": false, "best_other_order_less_best_altermagnet_meV_per_magnetic_atom": -0.1}, "ground_state": {"method": "r²SCAN+U+rVV10", "program": "dft", "energy_above_hull_meV_per_atom": 0, "magnetic_order": "antiferromagnetic"}, "notes_on_the_results": {"notes": ["In the calculated order, spins are parallel out to 5.24 Å, and opposed in all of the Co–Co pairs at 6.56 Å and in all at 6.70 Å. The real crystal's pattern can be another.", "It is an altermagnet, of d-wave type. No translation or inversion takes one spin's atoms to the other's, but a twofold screw rotation does. So the two spins' bands are split, with a sign that changes across two surfaces through Γ. Of the orders that were searched, the best that isn't an altermagnet lies within 0.5 meV per Co of it, which is too close to rank. That compares the best order of each sort on the structure and k-points of the search's rougher runs, and so leaves out what each gains by relaxing. An order that alternates from cell to cell is no altermagnet. For each of the 7 distinct ways to double the cell, the one that is most like this order was also run, with no atom moved from this order's own relaxed structure. The lowest of those, which alternates across the (100) planes, lies within 0.5 meV per Co of it, which is too close to rank. The energy that is given for the best other order counts the lowest of the doubled cells too.", "The splittings leave out spin–orbit coupling, and are between each band and the same band of the other spin at its k-point. The largest splitting found in the top 1 eV of the filled states is 0.041 eV, between −0.61 and −0.57 eV from the valence top, at a point near k = (0.12, 0.17, 0.25). Bands are paired in order of energy, which understates a splitting where they cross. Here k is in the reciprocal axes of the conventional cell."]}, "run_times": {"this_property": ["r²SCAN+U+rVV10 single point, 8 runs (spin-polarised): from 21 s (42 atoms, 64 k-points) to 57 s (84 atoms, 32 k-points) on 16 vCPUs (AMD EPYC), summing to 6.3 min."]}}